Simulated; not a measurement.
{"formula": "La2ScPt4Al3", "space_group": "P-4m2", "property": "Bader charges", "method": {"name": "r²SCAN, with Bader's analysis of the density", "program": "our DFT code", "known_error": "In our tests on over 100 crystals, our DFT code's and VASP's mean charges of an element differed by 0.01 e in the median, and by about 0.3 e at most, in perchlorates, where our DFT code's match a calculation with all the electrons."}, "notes": ["Sites are numbered by element in the order of the structure's list, and are given only where an element's atoms differ by 0.05 e or more.", "A Bader charge is not an oxidation state: in a salt it's usually smaller, and in an alloy it also counts how the atoms share the space.", "Our own script averages the atoms' charges, and gives any maximum of the density on a bond between two like atoms of a non-metal or metalloid to those atoms.", "Electrons between the atoms, as in an electride, count as an atom's unless the density has a maximum there.", "The values leave out spin–orbit coupling."], "values": {"mean_charges_e": {"La": 1.6, "Sc": 1.52, "Pt": -2.45, "Al": 1.7}, "charges_of_unlike_sites_e": {"Pt1": -2.02, "Pt2": -2.05, "Pt3": -2.87, "Al1": 1.39, "Al2": 1.85}, "mean_basin_volumes_Å3": {"La": 21.7, "Sc": 11.3, "Pt": 30.9, "Al": 8.2}}, "structure": {"cell": {"a": 4.36, "c": 10.663}, "sites": [["La", "2g", 0, 0.5, 0.2614], ["Sc", "1a", 0, 0, 0], ["Pt", "1c", 0.5, 0.5, 0.5], ["Pt", "1d", 0, 0, 0.5], ["Pt", "2g", 0, 0.5, 0.8553], ["Al", "1b", 0.5, 0.5, 0], ["Al", "2g", 0, 0.5, 0.6181]], "relaxed_in": "r²SCAN", "starting_structure": "a calculated one from the Alexandria database"}, "ground_state": {"method": "r²SCAN", "program": "our DFT code", "energy_above_hull_meV_per_atom": 50, "magnetic_order": "none"}, "run_times": {"this_property": ["Our DFT code, r²SCAN single point with Bader charges (10 atoms, 432 k-points): 39 s on 4 vCPUs (AMD EPYC)."]}}